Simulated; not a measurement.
{"formula": "SrZrNi10", "space_group": "Pmmm", "property": "orbital make-up of the electronic states", "method": {"name": "r²SCAN, with Löwdin's projections of the states", "program": "our DFT code", "known_error": "In our tests on 61 crystals, our DFT code and VASP agreed within 0.05 eV on a centre and 1 point on a share nine times in ten, but another choice of orbitals often changes a share by 10 to 60% of itself, and typically moves a centre by 0.1 eV, or by 0.3 for an early metal's d and 0.7 for a metal's p."}, "notes": ["Our DFT code projects the states on free atoms' orbitals, made orthogonal by Löwdin's method, and our own script averages over energy, so counts and shares are approximate.", "A shell's centre is the mean energy of the middle 80% of its filled states, over all its element's atoms, and its marks are the means around their 10% and 90% points. Its count includes its share of the bonds, so a formally empty shell has one too.", "Energies are from the Fermi level, and states are counted down to −12 eV, or −17 for Zr 4d. A shell may have gaps between its marks, so its centre is a mean and needn't be a level. Weight in a distant band can pull a mark far out, and the centre too.", "Densities of states are of both spins, and are converged to about 5%, except beside narrow peaks and in dips. Those at the Fermi level are averaged over about 0.1 eV, so beside a steep edge they take in its tail.", "The rest of the states lies in shells that aren't named, such as most elements' outer s, or in no orbital, as between the atoms. Most metals' empty p shells aren't projected on, so their neighbours' counts and shares take in part of that weight.", "The empty d shell of Sr is projected on for the shares, and not for the counts.", "The d shell of Sr is wide enough to take in part of the neighbours' states, so its weight at the Fermi level can be too high.", "The remaining notes are on the crystal's structure and ground state.", "r²SCAN can give a metal moments that are too large, or that the real one lacks, and can choose the wrong order."], "values": {"filled_shells": {"Zr 4d": {"electrons_per_atom": 3.0, "centre_eV": -2.91, "lower_mark_eV": -5.0, "upper_mark_eV": -0.8}, "Ni 3d": {"electrons_per_atom": 8.9, "centre_eV": -1.98, "lower_mark_eV": -3.7, "upper_mark_eV": -0.6}}, "states_at_the_fermi_level_per_eV_per_atom": 0.76, "mean_states_per_eV_per_atom_in_ranges_from_the_fermi_level": {"−1.5 to 0 eV": 2.06, "−0.3 to 0 eV": 0.86, "0 to 0.3 eV": 0.73, "0 to 1.5 eV": 0.64}, "shares_at_the_fermi_level_percent": {"Ni 3d": 79, "Zr 4d": 5, "Sr 4d": 2, "the rest": 13}, "states_at_the_fermi_level_per_eV_per_atom_of_its_element": {"Sr 4d": 0.22, "Zr 4d": 0.48, "Ni 3d": 0.72}}, "structure": {"cell": {"a": 3.911, "b": 4.841, "c": 8.432}, "sites": [["Sr", "1a", 0, 0, 0], ["Zr", "1g", 0, 0.5, 0.5], ["Ni", "1d", 0.5, 0, 0.5], ["Ni", "1f", 0.5, 0.5, 0], ["Ni", "2q", 0, 0, 0.3446], ["Ni", "2r", 0, 0.5, 0.1847], ["Ni", "4v", 0.5, 0.2578, 0.2639]], "relaxed_in": "r²SCAN", "starting_structure": "a calculated one from the Alexandria database"}, "ground_state": {"method": "r²SCAN", "program": "our DFT code", "energy_above_hull_meV_per_atom": 38, "magnetic_order": "ferromagnetic"}, "notes_on_the_results": {"notes": ["Within 1.5 eV of the Fermi level the density of states, per eV and atom and averaged over about 0.1 eV, is highest (2.78) at −0.95 eV. Within 1.5 eV of the Fermi level it is lowest (0.48) at +0.80 eV."]}, "run_times": {"this_property": ["Our DFT code, r²SCAN single point with density of states, 2 runs (12 atoms, 360 k-points, 1,904-point k-mesh for the density of states, spin-polarised): 89 to 93 s each on 16 vCPUs (AMD EPYC).", "Of these, the runs added for the analysis of the shells (methods run: r²SCAN) used 24 vCPU-minutes.", "Of these, the runs added for the analysis of the Fermi level (methods run: r²SCAN) used 25 vCPU-minutes.", "A calculation may also rest on runs that weren't added for it."]}}